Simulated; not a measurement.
{"formula": "SiS2", "space_group": "P2_1/c", "property": "orbital make-up of the electronic states", "method": {"name": "r²SCAN, with Löwdin's projections of the states", "program": "our DFT code", "known_error": "In our tests on 61 crystals, our DFT code and VASP agreed within 0.05 eV on a centre and 1 point on a share nine times in ten, but another choice of orbitals often changes a share by 10 to 60% of itself, and typically moves a centre by 0.1 eV, or by 0.3 for an early metal's d and 0.7 for a metal's p."}, "notes": ["Our DFT code projects the states on free atoms' orbitals, made orthogonal by Löwdin's method, and our own script averages over energy, so counts and shares are approximate.", "A shell's centre is the mean energy of the middle 80% of its filled states, over all its element's atoms, and its marks are the means around their 10% and 90% points. Its count includes its share of the bonds, so a formally empty shell has one too.", "Energies are from the valence-band top, and states are counted down to −17 eV. A shell may have gaps between its marks, so its centre is a mean and needn't be a level. Weight in a distant band can pull a mark far out, and the centre too.", "The shares of the highest filled and the lowest empty state are means over any states that are degenerate with them. Those within 0.3 eV can differ, since a flatter band nearby can outweigh that state.", "The rest of the states lies in shells that aren't named, such as most elements' outer s, or in no orbital, as between the atoms.", "The remaining notes are on the crystal's structure and ground state.", "The gap in r²SCAN is typically 20 to 30% too narrow, by our tests."], "caution": "The crystal's structure or ground state is in some doubt; see the notes after the results.", "structure": {"cell": {"a": 7.385, "b": 7.525, "c": 15.081, "beta": 101.88}, "sites": [["Si", "4e", 0.0591, 0.1406, 0.3364], ["Si", "4e", 0.1966, 0.1294, 0.6645], ["Si", "4e", 0.3653, 0.1296, 0.0008], ["S", "4e", 0.0865, 0.6108, 0.9035], ["S", "4e", 0.0893, 0.1277, 0.921], ["S", "4e", 0.2244, 0.6227, 0.2308], ["S", "4e", 0.2554, 0.141, 0.2494], ["S", "4e", 0.4054, 0.1373, 0.5842], ["S", "4e", 0.4142, 0.618, 0.5713]], "relaxed_in": "r²SCAN", "starting_structure": "a calculated one from the Materials Project"}, "values": {"filled_shells": {"Si 3p": {"electrons_per_atom": 2.2, "centre_eV": null, "lower_mark_eV": null, "upper_mark_eV": -2.2}, "S 3p": {"electrons_per_atom": 4.6, "centre_eV": -2.24, "lower_mark_eV": -5.7, "upper_mark_eV": -0.3}}, "shares_within_0.3_eV_of_the_valence_band_top_percent": {"S 3p": 96, "Si 3p": 1, "the rest": 3}, "shares_within_0.3_eV_of_the_conduction_band_bottom_percent": {"Si 3p": 49, "S 3p": 19, "the rest": 32}, "shares_of_the_highest_filled_state_percent": {"S 3p": 96, "Si 3p": 1, "the rest": 3}, "shares_of_the_lowest_empty_state_percent": {"Si 3p": 53, "S 3p": 19, "the rest": 28}}, "ground_state": {"method": "r²SCAN", "program": "our DFT code", "energy_above_hull_meV_per_atom": 18, "magnetic_order": "none"}, "notes_on_the_results": {"notes": ["Part of Si 3p lies far down, among the s bands, which pull its lower mark down to −13.0 eV, and can pull its centre too, which comes out at −6.39 eV, so neither is given as a value.", "The remaining notes are on the crystal's structure and ground state.", "The crystal lies 18 meV per atom above another structure of this formula, one built by analogy with a form of GeS₂, in space group P2_1/c too, whose strongest bonds, judged by their lengths, form layers."]}, "run_times": {"this_property": ["Our DFT code, r²SCAN single point with density of states (36 atoms, 48 k-points, 256-point k-mesh for the density of states): 69 s on 16 vCPUs (AMD EPYC)."]}}